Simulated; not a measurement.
{"formula": "CoMn2Te4", "space_group": "Fd-3m", "property": "orbital make-up of the electronic states", "method": {"name": "r²SCAN, with Löwdin's projections of the states", "program": "our DFT code", "known_error": "In our tests on 61 crystals, our DFT code and VASP agreed within 0.05 eV on a centre and 1 point on a share nine times in ten, but another choice of orbitals often changes a share by 10 to 60% of itself, and typically moves a centre by 0.1 eV, or by 0.3 for an early metal's d and 0.7 for a metal's p."}, "notes": ["Our DFT code projects the states on free atoms' orbitals, made orthogonal by Löwdin's method, and our own script averages over energy, so counts and shares are approximate.", "A shell's centre is the mean energy of the middle 80% of its filled states, over all its element's atoms, and its marks are the means around their 10% and 90% points. Its count includes its share of the bonds, so a formally empty shell has one too.", "Energies are from the Fermi level, and states are counted down to −12 eV, or −17 for Te 5s and Te 5p. A shell may have gaps between its marks, so its centre is a mean and needn't be a level. Weight in a distant band can pull a mark far out, and the centre too.", "Densities of states are of both spins, and are converged to about 5%, except beside narrow peaks and in dips. Those at the Fermi level are averaged over about 0.1 eV, so beside a steep edge they take in its tail.", "The rest of the states lies in shells that aren't named, such as most elements' outer s, or in no orbital, as between the atoms. Most metals' empty p shells aren't projected on, so their neighbours' counts and shares take in part of that weight.", "These states are calculated without spin–orbit coupling, which would split Te 5p.", "The remaining notes are on the crystal's structure and ground state.", "r²SCAN can give a metal moments that are too large, or that the real one lacks, and can choose the wrong order."], "caution": "The crystal's structure or ground state is in some doubt; see the notes after the results.", "values": {"filled_shells": {"Co 3d": {"electrons_per_atom": 7.7, "centre_eV": -2.37, "lower_mark_eV": -4.1, "upper_mark_eV": -0.6}, "Mn 3d": {"electrons_per_atom": 5.5, "centre_eV": -3.33, "lower_mark_eV": -4.4, "upper_mark_eV": -1.5}, "Te 5s": {"electrons_per_atom": 1.9, "centre_eV": -11.28, "lower_mark_eV": -12.0, "upper_mark_eV": -8.9}, "Te 5p": {"electrons_per_atom": 4.6, "centre_eV": -2.88, "lower_mark_eV": -4.9, "upper_mark_eV": -0.9}}, "states_at_the_fermi_level_per_eV_per_atom": 0.46, "mean_states_per_eV_per_atom_in_ranges_from_the_fermi_level": {"−1.5 to 0 eV": 0.77, "−0.3 to 0 eV": 0.53, "0 to 0.3 eV": 0.35, "0 to 1.5 eV": 0.5}, "shares_at_the_fermi_level_percent": {"Te 5p": 54, "Co 3d": 29, "Mn 3d": 12, "Te 5s": 2, "the rest": 4}, "states_at_the_fermi_level_per_eV_per_atom_of_its_element": {"Co 3d": 0.92, "Mn 3d": 0.2, "Te 5s": 0.013, "Te 5p": 0.43}}, "structure": {"origin_choice": 2, "cell": {"a": 11.319}, "sites": [["Co", "8a", 0.125, 0.125, 0.125], ["Mn", "16d", 0.5, 0.5, 0.5], ["Te", "32e", 0.2541, 0.2541, 0.2541]], "relaxed_in": "r²SCAN", "starting_structure": "a calculated one from the Open Quantum Materials Database"}, "ground_state": {"method": "r²SCAN", "program": "our DFT code", "energy_above_hull_meV_per_atom": 78, "magnetic_order": "ferrimagnetic"}, "notes_on_the_results": {"notes": ["Within 1.5 eV of the Fermi level the density of states, per eV and atom and averaged over about 0.1 eV, is highest (1.25) at −1.30 eV. Within 1.5 eV of the Fermi level it is lowest (0.30) at +0.55 eV.", "The remaining notes are on the crystal's structure and ground state.", "The Co and Mn ions lie on a symmetry axis and, by a rough count from the net moment, may have their d level partly filled, and no run started from a Jahn–Teller distortion that alternates from ion to ion. So r²SCAN could have missed a gap that needs such a distortion, or an order of the orbitals or charges."]}, "run_times": {"this_property": ["Our DFT code, r²SCAN single point with density of states (14 atoms, 6×6×6 k-mesh, 10×10×10 k-mesh for the density of states, spin-polarised): 42 s on 16 vCPUs (Intel Xeon)."]}}